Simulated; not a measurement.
{"formula": "ZnSiP2", "space_group": "I-42d", "property": "the elastic constants, and the bulk, shear and Young's moduli", "method": {"name": "small strains, starting from the crystal as relaxed in LDA", "program": "our DFT code", "run_in": "LDA", "as_run": ["Our DFT code strained the relaxed crystal, in LDA."], "in_general": "The cell is strained slightly along each independent direction, its atoms are relaxed, and the elastic constants are read from the stresses, in the ground state's own method and magnetic order. The moduli are Hill's means for a dense polycrystal at 0 K. They say how a perfect crystal gives at first, and nothing of when it yields or breaks. Our DFT code, VASP or ABINIT gives the forces and stresses, and our own scripts fit the constants to them. Outside our DFT code they also relax the atoms, and they correct VASP's stress for its cutoff."}, "notes": ["Our DFT code strained the relaxed crystal, in LDA."], "structure": {"cell": {"a": 5.306, "c": 10.379}, "sites": [["Zn", "4a", 0, 0, 0], ["Si", "4b", 0, 0, 0.5], ["P", "8d", 0.2628, 0.25, 0.125]], "relaxed_in": "LDA", "starting_structure": "a calculated one from the Open Quantum Materials Database"}, "values": {"bulk_modulus_in_GPa": 98, "shear_modulus_in_GPa": 58, "Young's_modulus_in_GPa": 146}, "notes_on_the_results": {"notes": ["Elastic constants in GPa (atoms relaxed under strains of about 1%, x along a and y in the plane of a and b): C₁₁ = 152, C₁₂ = 68.7, C₁₃ = 72.5, C₃₃ = 151, C₄₄ = 75.4, C₆₆ = 74.2.", "A polycrystal, by Hill's mean: bulk modulus 98.1 GPa, shear modulus 58.4 GPa, Young's modulus 146 GPa, Poisson's ratio 0.25."]}, "run_times": {"this_calculation": ["Our DFT code, LDA relaxation in a fixed cell for the elastic constants, 4 runs (8 atoms, 147 k-points, 5 steps): 11 to 55 s each on 4 vCPUs, summing to 94 s."]}}